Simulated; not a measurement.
{"material": "amorphous Nb₀.₉Ti₀.₁O₂.₄₅ on GaAs", "family": "amorphous insulators on silicon, germanium and other cubic channels", "design": {"channel": "GaAs", "host": "Nb", "guest": "Ti", "share": 0.1, "nitrogen": 0}, "what": "one periodic stack of amorphous Nb₀.₉Ti₀.₁O₂.₄₅ and GaAs(001), with two interfaces", "formula": "Ga48Nb34Ti4As40O105", "method": "A stack is periodic, with two abrupt interfaces on GaAs(001), and has no native oxide, interlayer, hydrogen or fixed charge. Both of the channel's faces end in Ga. The insulator has just enough extra anions to take the electrons of the faces' cut bonds. The insulator was melted and quenched between the faces by the learned potential PET-MAD, with every mass set to 25 u, under restraints that keep the channel whole, its back bonds free of anions, the anions apart and the film unpolarised. Then r²SCAN relaxed it for up to about eight steps at one k-point, with the channel's inner planes held, and lined up the two sides by the potentials at their atoms. The insulator's edges are medians over 6 cells of the glass alone, which PET-MAD quenched and r²SCAN relaxed. They are from PBE0 with 1/ε∞ of exact exchange, in one snapshot of PET-MAD's zero-point and 300 K vibrations. The channel's edges are HSE06's at r²SCAN's lattice, with the valence edge raised as spin–orbit coupling raises r²SCAN's. The code is our DFT code, but for the channel's lattice and spin–orbit shift and the glass's ε∞, which are VASP's.", "check_against_measurements": {"summary": "This method failed its check, against internal photoemission from one group on 12 channels and photoemission from seven groups on silicon. Between channels, a change in the insulator's conduction edge over the channel's valence edge was 0.68 eV off (root mean square), where 0.5 was allowed and predicting no change gives 0.70. A change of insulator was 0.69 eV off for electrons, against 0.64, and 0.87 for holes, against 0.92. Without silica, both were about twice as far off as predicting no change. Against internal photoemission, the conduction edges of insulators other than silica lay 0.5 eV too low on silicon, on average, and 0.5 eV too high on germanium. Barriers for holes were 0.7 eV too high on average, and Al₂O₃'s and HfO₂'s on silicon 0.9 to 2.3 eV too high. Nine of the alloy channels weren't compared, SiGe among them. The channel's gap, which the barrier for electrons subtracts, is unchecked, as are the density, the permittivity and the bonds.", "properties": {}}, "caveats": ["The potential feels no long-range field, and it sets where the ions near the interface end up, and so the interface's dipole. Melting eight pairs again in r²SCAN moved their mean barriers by up to 0.7 eV, and the standard errors leave that out.", "A stack has a gap if r²SCAN gives it over 0.3 eV at its one k-point. The others are averaged in, and the mean is unsound if they are the majority.", "By our own rule, a cell is partly crystallised if its cations' strongest Bragg peak is over half a perfect crystal's. Glassy ones have 0.15 to 0.4 of it, and some lie between.", "The hybrid's gaps of these glasses can miss those of real films by about 2 eV either way. Silica's is 9.9 eV against a measured 8.9 (Afanas'ev and Stesmans, 2000)."], "this_stack": {"electron_barrier_ev": 0.637, "hole_barrier_ev": 3.531, "r2scan_gap_at_one_k_point_ev": 1.301}, "mean_of_all_stacks": {"electron_barrier_ev": 0.501, "hole_barrier_ev": 3.669, "percent_with_a_gap": 100.0}, "partly_crystallised": false, "strongest_bragg_peak_of_the_cations": 0.218, "mean_atom_of_the_channel_faces": {"bonds_to_insulator_anions": 1.938, "bonds_to_insulator_cations": 0.062, "bonds_along_the_face": 0.0, "share_with_under_four_bonds": 0.125}, "largest_force_left_ev_angstrom": 0.133, "quench_ps": 14.1, "structure_from_learned_potential": {"lattice_angstrom": [[11.336, 0.0, 0.0], [0.0, 11.336, 0.0], [0.0, 0.0, 38.593]], "sites_fractional": [["Ga", 0.9733, 0.9806, 0.3654], ["Ga", 0.2727, 0.2668, 0.3691], ["Ga", 0.9721, 0.4716, 0.3551], ["Ga", 0.2775, 0.7696, 0.3699], ["Ga", 0.4692, 0.9899, 0.3667], ["Ga", 0.7746, 0.2772, 0.3662], ["Ga", 0.4751, 0.4722, 0.3687], ["Ga", 0.7764, 0.7646, 0.3746], ["As", 0.1326, 0.37, 0.3294], ["As", 0.3669, 0.1258, 0.3289], ["As", 0.1272, 0.8741, 0.3335], ["As", 0.3762, 0.6241, 0.3329], ["As", 0.6224, 0.3743, 0.3312], ["As", 0.8679, 0.1237, 0.3297], ["As", 0.6272, 0.8737, 0.3361], ["As", 0.8714, 0.6357, 0.3304], ["Ga", 0.9996, 0.2458, 0.2937], ["Ga", 0.2452, 0.999, 0.2937], ["Ga", 0.0041, 0.7525, 0.2941], ["Ga", 0.2511, 0.5041, 0.2941], ["Ga", 0.5007, 0.248, 0.2941], ["Ga", 0.7433, 0.9967, 0.2947], ["Ga", 0.5042, 0.75, 0.2963], ["Ga", 0.7453, 0.5008, 0.2943], ["As", 0.125, 0.125, 0.257], ["As", 0.375, 0.375, 0.257], ["As", 0.125, 0.625, 0.257], ["As", 0.375, 0.875, 0.257], ["As", 0.625, 0.125, 0.257], ["As", 0.875, 0.375, 0.257], ["As", 0.625, 0.625, 0.257], ["As", 0.875, 0.875, 0.257], ["Ga", 0.0, 0.0, 0.2203], ["Ga", 0.25, 0.25, 0.2203], ["Ga", 0.0, 0.5, 0.2203], ["Ga", 0.25, 0.75, 0.2203], ["Ga", 0.5, 0.0, 0.2203], ["Ga", 0.75, 0.25, 0.2203], ["Ga", 0.5, 0.5, 0.2203], ["Ga", 0.75, 0.75, 0.2203], ["As", 0.125, 0.375, 0.1836], ["As", 0.375, 0.125, 0.1836], ["As", 0.125, 0.875, 0.1836], ["As", 0.375, 0.625, 0.1836], ["As", 0.625, 0.375, 0.1836], ["As", 0.875, 0.125, 0.1836], ["As", 0.625, 0.875, 0.1836], ["As", 0.875, 0.625, 0.1836], ["Ga", 0.0, 0.25, 0.1469], ["Ga", 0.25, 0.0, 0.1469], ["Ga", 0.0, 0.75, 0.1469], ["Ga", 0.25, 0.5, 0.1469], ["Ga", 0.5, 0.25, 0.1469], ["Ga", 0.75, 0.0, 0.1469], ["Ga", 0.5, 0.75, 0.1469], ["Ga", 0.75, 0.5, 0.1469], ["As", 0.125, 0.125, 0.1102], ["As", 0.375, 0.375, 0.1102], ["As", 0.125, 0.625, 0.1102], ["As", 0.375, 0.875, 0.1102], ["As", 0.625, 0.125, 0.1102], ["As", 0.875, 0.375, 0.1102], ["As", 0.625, 0.625, 0.1102], ["As", 0.875, 0.875, 0.1102], ["Ga", 0.9939, 0.0054, 0.0739], ["Ga", 0.2533, 0.2489, 0.0726], ["Ga", 0.9951, 0.5015, 0.0742], ["Ga", 0.2526, 0.7542, 0.072], ["Ga", 0.492, 0.0006, 0.0702], ["Ga", 0.7481, 0.257, 0.074], ["Ga", 0.4981, 0.5046, 0.072], ["Ga", 0.7414, 0.7622, 0.0731], ["As", 0.1161, 0.3675, 0.0376], ["As", 0.3735, 0.1301, 0.0318], ["As", 0.1269, 0.8895, 0.0384], ["As", 0.3924, 0.6411, 0.032], ["As", 0.6334, 0.3878, 0.0359], ["As", 0.8828, 0.1458, 0.0395], ["As", 0.6262, 0.8882, 0.0302], ["As", 0.8716, 0.6372, 0.0415], ["Ga", 0.0164, 0.2375, 0.9917], ["Ga", 0.2124, 0.0284, 0.995], ["Ga", 0.0102, 0.7523, 0.0063], ["Ga", 0.2229, 0.5305, 0.0145], ["Ga", 0.5376, 0.2413, 0.0001], ["Ga", 0.7469, 0.0497, 0.001], ["Ga", 0.5511, 0.7429, 0.9855], ["Ga", 0.7582, 0.5224, 0.9995], ["O", 0.9564, 0.418, 0.8132], ["O", 0.881, 0.3853, 0.382], ["O", 0.2189, 0.8203, 0.4853], ["O", 0.5831, 0.0023, 0.4663], ["O", 0.1968, 0.9332, 0.6596], ["O", 0.8251, 0.5345, 0.6409], ["Nb", 0.5255, 0.8552, 0.6372], ["Nb", 0.6022, 0.8415, 0.4808], ["Nb", 0.6368, 0.6438, 0.8263], ["O", 0.8492, 0.976, 0.971], ["O", 0.0053, 0.6784, 0.784], ["O", 0.0073, 0.3462, 0.638], ["O", 0.8934, 0.8643, 0.3932], ["Nb", 0.2977, 0.8544, 0.4433], ["O", 0.0696, 0.1141, 0.9091], ["O", 0.8005, 0.1069, 0.9112], ["O", 0.365, 0.2776, 0.5014], ["Nb", 0.9295, 0.0502, 0.9351], ["O", 0.6735, 0.1781, 0.978], ["Nb", 0.967, 0.3429, 0.858], ["O", 0.6811, 0.5473, 0.871], ["O", 0.5197, 0.7158, 0.8611], ["Nb", 0.6899, 0.9488, 0.7866], ["O", 0.7161, 0.0019, 0.4059], ["O", 0.1164, 0.6222, 0.9912], ["Nb", 0.6891, 0.5723, 0.9177], ["O", 0.6514, 0.7488, 0.6356], ["O", 0.723, 0.0544, 0.8165], ["O", 0.6376, 0.6759, 0.4769], ["O", 0.051, 0.1071, 0.7745], ["O", 0.7674, 0.4448, 0.4525], ["O", 0.5758, 0.0021, 0.7502], ["O", 0.7138, 0.4233, 0.9439], ["O", 0.0651, 0.7109, 0.9056], ["O", 0.2049, 0.7496, 0.6961], ["O", 0.0686, 0.0845, 0.98], ["Nb", 0.3445, 0.6847, 0.7213], ["O", 0.9362, 0.9143, 0.9056], ["Nb", 0.2997, 0.1124, 0.5056], ["O", 0.1278, 0.305, 0.9588], ["O", 0.7241, 0.2453, 0.4113], ["O", 0.1327, 0.645, 0.8348], ["Nb", 0.8646, 0.9626, 0.4392], ["O", 0.5575, 0.9598, 0.6757], ["Nb", 0.7398, 0.2654, 0.5456], ["O", 0.4047, 0.7995, 0.6763], ["O", 0.4446, 0.089, 0.5399], ["O", 0.3736, 0.3698, 0.3869], ["O", 0.4954, 0.1027, 0.401], ["O", 0.2628, 0.8447, 0.8221], ["Nb", 0.0667, 0.7021, 0.592], ["O", 0.1984, 0.9827, 0.4271], ["O", 0.3797, 0.8807, 0.3896], ["O", 0.404, 0.0602, 0.8887], ["O", 0.1837, 0.2093, 0.4047], ["O", 0.0989, 0.7156, 0.545], ["Nb", 0.6242, 0.1053, 0.4298], ["O", 0.3561, 0.019, 0.4736], ["O", 0.6633, 0.8005, 0.8076], ["Nb", 0.1647, 0.746, 0.7954], ["Nb", 0.6595, 0.5664, 0.4402], ["O", 0.2708, 0.9106, 0.9668], ["Nb", 0.0695, 0.0749, 0.821], ["O", 0.4687, 0.7943, 0.9448], ["O", 0.9716, 0.0739, 0.4049], ["O", 0.8706, 0.5829, 0.9199], ["Nb", 0.7558, 0.2642, 0.9295], ["O", 0.9986, 0.9812, 0.4635], ["O", 0.5977, 0.8775, 0.5282], ["Ti", 0.1348, 0.5941, 0.884], ["Nb", 0.2207, 0.8409, 0.5353], ["O", 0.2134, 0.0101, 0.5365], ["Nb", 0.9444, 0.5886, 0.8204], ["Nb", 0.3792, 0.9523, 0.9331], ["O", 0.4984, 0.0465, 0.9489], ["O", 0.7264, 0.7432, 0.9118], ["O", 0.6649, 0.6305, 0.9742], ["O", 0.0147, 0.5354, 0.5872], ["Nb", 0.3523, 0.9673, 0.8476], ["O", 0.8355, 0.9332, 0.7613], ["O", 0.9482, 0.7356, 0.9624], ["Ti", 0.5623, 0.0071, 0.555], ["O", 0.7426, 0.6715, 0.4121], ["Nb", 0.4778, 0.9285, 0.7185], ["Nb", 0.1052, 0.116, 0.4358], ["Nb", 0.1782, 0.2337, 0.9195], ["O", 0.8221, 0.3264, 0.5836], ["Nb", 0.8254, 0.281, 0.4537], ["O", 0.5225, 0.4775, 0.4731], ["O", 0.267, 0.6638, 0.7665], ["O", 0.2356, 0.7353, 0.4158], ["O", 0.9181, 0.7612, 0.6076], ["O", 0.347, 0.8527, 0.8908], ["O", 0.176, 0.8345, 0.5957], ["O", 0.5522, 0.5324, 0.4063], ["O", 0.537, 0.5723, 0.801], ["O", 0.332, 0.2931, 0.9009], ["O", 0.8611, 0.7505, 0.6819], ["O", 0.7985, 0.1098, 0.4589], ["O", 0.1629, 0.1619, 0.4807], ["O", 0.7871, 0.5854, 0.808], ["O", 0.2278, 0.0817, 0.8363], ["Nb", 0.8133, 0.7019, 0.6427], ["O", 0.9629, 0.1797, 0.8413], ["O", 0.4542, 0.8104, 0.4582], ["O", 0.843, 0.3306, 0.8904], ["O", 0.9775, 0.2664, 0.446], ["O", 0.9102, 0.4741, 0.9806], ["O", 0.5533, 0.9639, 0.6018], ["O", 0.1297, 0.8592, 0.7557], ["O", 0.3847, 0.5513, 0.7055], ["O", 0.4791, 0.7782, 0.7384], ["O", 0.4735, 0.9764, 0.8207], ["O", 0.4536, 0.292, 0.9626], ["O", 0.2867, 0.118, 0.9411], ["Ti", 0.9935, 0.9609, 0.7583], ["O", 0.1131, 0.3191, 0.8776], ["O", 0.8978, 0.2257, 0.9571], ["Nb", 0.9202, 0.4305, 0.6123], ["O", 0.892, 0.7211, 0.855], ["O", 0.3635, 0.8023, 0.5437], ["Nb", 0.0016, 0.5717, 0.9528], ["O", 0.9949, 0.5157, 0.8672], ["O", 0.2994, 0.6076, 0.888], ["O", 0.3216, 0.9797, 0.7218], ["O", 0.6929, 0.1115, 0.5533], ["O", 0.158, 0.6559, 0.6323], ["O", 0.8271, 0.2853, 0.5065], ["Nb", 0.2541, 0.7904, 0.6427], ["Nb", 0.5149, 0.3396, 0.4945], ["O", 0.1168, 0.5017, 0.9251], ["O", 0.0343, 0.9889, 0.713], ["O", 0.6047, 0.2409, 0.9071], ["O", 0.6023, 0.3518, 0.5384], ["Nb", 0.4504, 0.2048, 0.9221], ["O", 0.5195, 0.5783, 0.9219], ["O", 0.7662, 0.8626, 0.4652], ["Ti", 0.1739, 0.9155, 0.7076], ["Nb", 0.8902, 0.7564, 0.901], ["Nb", 0.4298, 0.6947, 0.8991], ["O", 0.3948, 0.788, 0.6145], ["O", 0.6057, 0.2405, 0.4685], ["O", 0.0224, 0.9237, 0.8126]]}, "structure_after_r2scan": {"lattice_angstrom": [[11.336, 0.0, 0.0], [0.0, 11.336, 0.0], [0.0, 0.0, 38.593]], "sites_fractional": [["Ga", 0.9746, 0.9757, 0.3644], ["Ga", 0.2739, 0.2619, 0.3685], ["Ga", 0.9734, 0.4685, 0.3559], ["Ga", 0.278, 0.7661, 0.3693], ["Ga", 0.47, 0.9845, 0.3663], ["Ga", 0.7743, 0.2736, 0.3647], ["Ga", 0.4753, 0.4699, 0.368], ["Ga", 0.7777, 0.7591, 0.3736], ["As", 0.1331, 0.3678, 0.3297], ["As", 0.369, 0.1223, 0.3287], ["As", 0.1288, 0.8714, 0.333], ["As", 0.3769, 0.6221, 0.3324], ["As", 0.6227, 0.3731, 0.3307], ["As", 0.8697, 0.1206, 0.3294], ["As", 0.6284, 0.871, 0.3362], ["As", 0.8736, 0.6313, 0.3299], ["Ga", 0.9995, 0.2457, 0.2937], ["Ga", 0.2453, 0.9981, 0.2935], ["Ga", 0.0042, 0.7514, 0.2938], ["Ga", 0.2505, 0.5027, 0.2941], ["Ga", 0.5001, 0.2471, 0.2938], ["Ga", 0.7427, 0.9953, 0.2945], ["Ga", 0.504, 0.7497, 0.296], ["Ga", 0.7457, 0.4996, 0.2939], ["As", 0.125, 0.125, 0.257], ["As", 0.375, 0.375, 0.257], ["As", 0.125, 0.625, 0.257], ["As", 0.375, 0.875, 0.257], ["As", 0.625, 0.125, 0.257], ["As", 0.875, 0.375, 0.257], ["As", 0.625, 0.625, 0.257], ["As", 0.875, 0.875, 0.257], ["Ga", 0.0, 0.0, 0.2203], ["Ga", 0.25, 0.25, 0.2203], ["Ga", 0.0, 0.5, 0.2203], ["Ga", 0.25, 0.75, 0.2203], ["Ga", 0.5, 0.0, 0.2203], ["Ga", 0.75, 0.25, 0.2203], ["Ga", 0.5, 0.5, 0.2203], ["Ga", 0.75, 0.75, 0.2203], ["As", 0.125, 0.375, 0.1836], ["As", 0.375, 0.125, 0.1836], ["As", 0.125, 0.875, 0.1836], ["As", 0.375, 0.625, 0.1836], ["As", 0.625, 0.375, 0.1836], ["As", 0.875, 0.125, 0.1836], ["As", 0.625, 0.875, 0.1836], ["As", 0.875, 0.625, 0.1836], ["Ga", 0.0, 0.25, 0.1469], ["Ga", 0.25, 0.0, 0.1469], ["Ga", 0.0, 0.75, 0.1469], ["Ga", 0.25, 0.5, 0.1469], ["Ga", 0.5, 0.25, 0.1469], ["Ga", 0.75, 0.0, 0.1469], ["Ga", 0.5, 0.75, 0.1469], ["Ga", 0.75, 0.5, 0.1469], ["As", 0.125, 0.125, 0.1102], ["As", 0.375, 0.375, 0.1102], ["As", 0.125, 0.625, 0.1102], ["As", 0.375, 0.875, 0.1102], ["As", 0.625, 0.125, 0.1102], ["As", 0.875, 0.375, 0.1102], ["As", 0.625, 0.625, 0.1102], ["As", 0.875, 0.875, 0.1102], ["Ga", 0.9948, 0.0035, 0.0746], ["Ga", 0.2556, 0.2467, 0.0725], ["Ga", 0.9981, 0.4985, 0.0743], ["Ga", 0.2545, 0.7504, 0.0726], ["Ga", 0.4941, 0.9977, 0.0703], ["Ga", 0.7505, 0.2534, 0.0741], ["Ga", 0.5003, 0.5005, 0.0721], ["Ga", 0.7423, 0.7604, 0.0734], ["As", 0.1176, 0.3627, 0.037], ["As", 0.3731, 0.1229, 0.0314], ["As", 0.1217, 0.8784, 0.0393], ["As", 0.3934, 0.6362, 0.0318], ["As", 0.6312, 0.3776, 0.0354], ["As", 0.885, 0.1406, 0.0391], ["As", 0.6257, 0.8798, 0.0301], ["As", 0.8725, 0.6335, 0.0418], ["Ga", 0.0241, 0.2251, 0.9917], ["Ga", 0.2128, 0.0099, 0.9979], ["Ga", 0.0059, 0.7458, 0.0048], ["Ga", 0.2243, 0.5261, 0.0141], ["Ga", 0.5383, 0.2279, 0.9991], ["Ga", 0.7505, 0.0354, 0.0021], ["Ga", 0.5499, 0.7267, 0.9872], ["Ga", 0.7607, 0.5112, 0.0023], ["O", 0.9482, 0.4009, 0.8151], ["O", 0.881, 0.3796, 0.3818], ["O", 0.2203, 0.8051, 0.4858], ["O", 0.5892, 0.9922, 0.466], ["O", 0.1662, 0.9186, 0.6654], ["O", 0.795, 0.5152, 0.6356], ["Nb", 0.5049, 0.8586, 0.6344], ["Nb", 0.6033, 0.8317, 0.4799], ["Nb", 0.6347, 0.6227, 0.8306], ["O", 0.8569, 0.9598, 0.9734], ["O", 0.007, 0.664, 0.7878], ["O", 0.9873, 0.3353, 0.6432], ["O", 0.8968, 0.8572, 0.3919], ["Nb", 0.2974, 0.8424, 0.4437], ["O", 0.0716, 0.0997, 0.908], ["O", 0.8059, 0.0856, 0.914], ["O", 0.3718, 0.2615, 0.5021], ["Nb", 0.9393, 0.0338, 0.9377], ["O", 0.6775, 0.1641, 0.9774], ["Nb", 0.9655, 0.3236, 0.8591], ["O", 0.6782, 0.5271, 0.8742], ["O", 0.5125, 0.6932, 0.8644], ["Nb", 0.6601, 0.9358, 0.7964], ["O", 0.7192, 0.9931, 0.4054], ["O", 0.1153, 0.6167, 0.9905], ["Nb", 0.6906, 0.5534, 0.9211], ["O", 0.6129, 0.7307, 0.6311], ["O", 0.6998, 0.042, 0.8253], ["O", 0.642, 0.6673, 0.4756], ["O", 0.0392, 0.0686, 0.7761], ["O", 0.7715, 0.4361, 0.4504], ["O", 0.5619, 0.9831, 0.7536], ["O", 0.7145, 0.4026, 0.9444], ["O", 0.0689, 0.6817, 0.9068], ["O", 0.1845, 0.7275, 0.6995], ["O", 0.0732, 0.0689, 0.9793], ["Nb", 0.3373, 0.6604, 0.7154], ["O", 0.9481, 0.8957, 0.9087], ["Nb", 0.3051, 0.0965, 0.5067], ["O", 0.1431, 0.2809, 0.9589], ["O", 0.7257, 0.2366, 0.4096], ["O", 0.1416, 0.6025, 0.8349], ["Nb", 0.8679, 0.9528, 0.4383], ["O", 0.5268, 0.947, 0.6759], ["Nb", 0.7514, 0.2521, 0.5423], ["O", 0.3791, 0.7567, 0.6679], ["O", 0.4547, 0.0744, 0.5403], ["O", 0.3722, 0.3683, 0.3857], ["O", 0.4985, 0.0956, 0.4009], ["O", 0.2664, 0.8081, 0.824], ["Nb", 0.0437, 0.6908, 0.592], ["O", 0.2009, 0.9714, 0.4277], ["O", 0.3813, 0.8743, 0.3889], ["O", 0.418, 0.0334, 0.8853], ["O", 0.1915, 0.1976, 0.4048], ["O", 0.0786, 0.7026, 0.5449], ["Nb", 0.6279, 0.0976, 0.4291], ["O", 0.3607, 0.0048, 0.4742], ["O", 0.6604, 0.7837, 0.8158], ["Nb", 0.1768, 0.7071, 0.7966], ["Nb", 0.6632, 0.5583, 0.4388], ["O", 0.2775, 0.8978, 0.9689], ["Nb", 0.0667, 0.0493, 0.8229], ["O", 0.4692, 0.777, 0.9461], ["O", 0.9774, 0.0652, 0.4044], ["O", 0.8699, 0.5632, 0.9219], ["Nb", 0.7574, 0.2407, 0.9314], ["O", 0.9996, 0.9735, 0.4634], ["O", 0.5948, 0.8615, 0.5278], ["Ti", 0.1356, 0.5635, 0.8856], ["Nb", 0.2098, 0.8186, 0.5361], ["O", 0.2251, 0.9886, 0.5371], ["Nb", 0.9409, 0.5725, 0.8238], ["Nb", 0.3803, 0.9351, 0.9335], ["O", 0.5045, 0.0275, 0.9471], ["O", 0.7293, 0.7269, 0.9134], ["O", 0.6664, 0.6158, 0.9753], ["O", 0.0101, 0.5204, 0.5903], ["Nb", 0.3573, 0.9377, 0.8481], ["O", 0.8106, 0.9187, 0.7709], ["O", 0.9447, 0.7217, 0.9608], ["Ti", 0.5762, 0.9965, 0.5537], ["O", 0.7463, 0.663, 0.4108], ["Nb", 0.468, 0.9127, 0.7214], ["Nb", 0.1094, 0.1079, 0.4357], ["Nb", 0.1841, 0.2162, 0.9179], ["O", 0.8327, 0.3085, 0.581], ["Nb", 0.8323, 0.2739, 0.4506], ["O", 0.5265, 0.4668, 0.473], ["O", 0.2745, 0.6394, 0.7632], ["O", 0.2366, 0.727, 0.4151], ["O", 0.8905, 0.7421, 0.6062], ["O", 0.3412, 0.8322, 0.8925], ["O", 0.1484, 0.8284, 0.5943], ["O", 0.5513, 0.5289, 0.4062], ["O", 0.5363, 0.5547, 0.804], ["O", 0.3387, 0.2693, 0.898], ["O", 0.8137, 0.7264, 0.6787], ["O", 0.8033, 0.1038, 0.4571], ["O", 0.1694, 0.1458, 0.4812], ["O", 0.785, 0.5717, 0.8104], ["O", 0.2301, 0.0438, 0.8359], ["Nb", 0.774, 0.6815, 0.6383], ["O", 0.9661, 0.1623, 0.8412], ["O", 0.457, 0.7993, 0.4571], ["O", 0.8444, 0.308, 0.8914], ["O", 0.9855, 0.2582, 0.4442], ["O", 0.9103, 0.4583, 0.9826], ["O", 0.5728, 0.9557, 0.601], ["O", 0.1276, 0.835, 0.7633], ["O", 0.3661, 0.5231, 0.7004], ["O", 0.4791, 0.7534, 0.7304], ["O", 0.4759, 0.9426, 0.8183], ["O", 0.4563, 0.2696, 0.9601], ["O", 0.291, 0.0938, 0.9361], ["Ti", 0.9683, 0.9208, 0.7662], ["O", 0.1169, 0.3056, 0.8772], ["O", 0.9055, 0.2109, 0.9573], ["Nb", 0.91, 0.4147, 0.6135], ["O", 0.898, 0.6997, 0.8587], ["O", 0.3411, 0.7553, 0.5471], ["Nb", 0.0021, 0.5524, 0.9542], ["O", 0.9884, 0.4952, 0.8695], ["O", 0.298, 0.5814, 0.893], ["O", 0.308, 0.9421, 0.7253], ["O", 0.7078, 0.096, 0.548], ["O", 0.1381, 0.6575, 0.633], ["O", 0.8361, 0.2794, 0.5034], ["Nb", 0.2303, 0.7959, 0.642], ["Nb", 0.519, 0.3287, 0.4942], ["O", 0.1111, 0.4737, 0.9272], ["O", 0.0002, 0.928, 0.7195], ["O", 0.6114, 0.2191, 0.9058], ["O", 0.6126, 0.3373, 0.5371], ["Nb", 0.457, 0.1828, 0.9198], ["O", 0.5192, 0.5584, 0.9248], ["O", 0.7688, 0.8537, 0.4638], ["Ti", 0.1505, 0.8793, 0.7149], ["Nb", 0.8926, 0.7407, 0.9055], ["Nb", 0.4265, 0.6727, 0.9031], ["O", 0.3598, 0.8597, 0.6128], ["O", 0.6101, 0.2305, 0.4679], ["O", 0.0027, 0.9046, 0.8194]]}, "definitions": "The barrier for holes is the channel's valence edge less the insulator's, and that for electrons is the insulator's conduction edge less the channel's. By our own rule, the glass's valence edge passes over one filled level for every 20 anions, which in oxides usually puts it 0.2 to 0.7 eV under the highest, and with nitrogen can put it further. Its conduction edge passes over up to as many empty levels that are spread over fewer than ten atoms.", "run_times": ["r²SCAN and HSE06 on the channel's crystal in our DFT code (8 atoms): 46 s on 16 vCPUs (Intel Xeon).", "melt, quench and vibrations of the glass with PET-MAD, 6 runs (100 atoms): 1,045 to 1,788 s each on 4 vCPUs (Intel Xeon).", "r²SCAN relaxation of the glass in our DFT code, 6 runs (100 atoms): 202 to 709 s each on 16 vCPUs (AMD EPYC, Intel Xeon).", "levels of the glass in our DFT code, once with HSE06 and twice with dielectric-dependent PBE0, 6 runs (100 atoms): 362 to 829 s each on 16 vCPUs (AMD EPYC, Intel Xeon).", "melt and quench of the insulator on the channel with PET-MAD, 10 runs (231 atoms): 1,111 to 4,476 s each on 16 vCPUs (AMD EPYC).", "r²SCAN relaxation of the stack in our DFT code, 10 runs (231 atoms): 419 to 980 s each on 16 vCPUs (AMD EPYC, Intel Xeon)."]}